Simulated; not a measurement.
{"formula": "Sb2PoSe2", "space_group": "R3m", "property": "electric field gradients and quadrupole couplings", "method": {"name": "r²SCAN+rVV10", "program": "dft", "known_error": "In our tests on 74 crystals, 83 quadrupole couplings of various elements lay typically 10% from the measured ones, and within 25% four times in five, though small ones can be far off."}, "notes": ["The gradients are for atoms at rest. Vzz is the tensor's principal value of largest size. A coupling is the size of eQVzz/h, for the isotope's tabulated quadrupole moment Q (Stone, IAEA, INDC(NDS)-0833, 2021). A site's number counts its element's sites in the structure's order.", "Spin–orbit coupling is left out, which can move the gradients at and beside Sb and Po. In our tests it moved some heavy elements' by next to nothing, and Bi's in Bi₂Se₃ by over half.", "We haven't compared a gradient at Po with measurement, so the known error doesn't cover it.", "The remaining notes are on the crystal's structure and ground state.", "Rough estimates, from structures that learned potentials relaxed, put some other structures of this formula higher, and DFT didn't calculate them.", "Nearly all the compounds of Po from which the hull is built are copies of like elements' compounds, so a missing competing phase is likelier than usual.", "Without spin–orbit coupling, the gap in r²SCAN+rVV10 of a compound of Pb, Bi or Po can be far wider than the real one, as it is in PbTe and Bi₂Te₃.", "With spin–orbit coupling a gap in r²SCAN+rVV10 is usually too narrow, so it needn't be nearer the real one than the gap without."], "structure": {"cell": {"a": 4.158, "c": 29.439}, "sites": [["Sb", "3a", 0, 0, 0], ["Sb", "3a", 0, 0, 0.2099], ["Po", "3a", 0, 0, 0.396], ["Se", "3a", 0, 0, 0.6028], ["Se", "3a", 0, 0, 0.8256]], "relaxed_in": "r²SCAN+rVV10", "starting_structure": "a guess, made by putting other elements into another crystal's structure, with its cell estimated from like compounds, by learned potentials and a fit to DFT's volumes"}, "values": {"sites": {"Sb1": {"Vzz_1e21_V_per_m2": 0.95, "asymmetry": 0.0, "Vzz_axis": "along c", "isotope": "121Sb", "quadrupole_coupling_size_MHz": 12.5, "highest_NQR_line_MHz": 3.75}, "Sb2": {"Vzz_1e21_V_per_m2": -1.09, "asymmetry": 0.0, "Vzz_axis": "along c", "isotope": "121Sb", "quadrupole_coupling_size_MHz": 14.3, "highest_NQR_line_MHz": 4.3}, "Po": {"Vzz_1e21_V_per_m2": 15.7, "asymmetry": 0.0}, "Se1": {"Vzz_1e21_V_per_m2": 4.92, "asymmetry": 0.0}, "Se2": {"Vzz_1e21_V_per_m2": -5.55, "asymmetry": 0.0}}}, "ground_state": {"method": "r²SCAN+rVV10", "program": "dft", "energy_above_hull_meV_per_atom": 6, "magnetic_order": "none"}, "notes_on_the_results": {"notes": ["By Löwdin's projections, Sb1's p orbital along the axis of Vzz holds 0.92 electrons, and the two across it 0.93 each on average; Sb2's p orbital along the axis of Vzz holds 0.83 electrons, and the two across it 0.82 each on average. These counts move charge from anions to cations, so they compare only between sites with like neighbours, and to about 0.03 electron. In our tests an imbalance of under 0.2 electron followed the gradient poorly."]}, "run_times": {"this_property": ["r²SCAN+rVV10 single point with electric field gradients (5 atoms, 338 k-points): 27 s on 4 vCPUs (Intel Xeon).", "r²SCAN+rVV10 single point (5 atoms, 338 k-points): 38 s on 4 vCPUs (Intel Xeon).", "Together these used 4.3 vCPU-minutes."]}}